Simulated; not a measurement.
{"formula": "CaAl2O4", "space_group": "P6_3", "property": "second-order optical susceptibility", "method": {"name": "r²SCAN perturbation theory to third order, for the electrons at low frequency with the ions held", "program": "The DFT code, with our own scripts for the figures over directions", "known_error": "In our tests on 17 crystals with gaps over 1.5 eV in r²SCAN, a main entry was typically 15% from the one measured with infrared light and at worst 3 times it, in NaNO₂, and small entries were far rougher."}, "notes": ["The response has local fields but no excitons, and keeps r²SCAN's own gap, which is about 5.0 eV on its k-mesh, though a mesh can miss the band edges.", "d is half of χ⁽²⁾, in Voigt's notation with x along a and z along c. Symmetry, and Kleinman's at low frequency, gives the entries that aren't listed, and all change sign in the inverted crystal.", "A powder's d is Kurtz and Perry's root mean square over orientations, which ignores phase matching. The largest d is a size, without its sign.", "Miller's ratio is the powder's d over the cube of the mean linear susceptibility.", "The remaining notes are on the crystal's structure and ground state.", "A real form can lie above another if it is made at high pressure or temperature. DFT can also misrank two forms, as r²SCAN puts rutile above anatase, and hcp Co above bcc.", "The gap in r²SCAN is typically 20 to 30% too narrow, by our tests."], "caution": "The crystal's structure or ground state is in some doubt; see the notes after the results.", "structure": {"cell": {"a": 8.745, "c": 8.094}, "sites": [["Ca", "2a", 0, 0, 0], ["Ca", "2b", "1/3", "2/3", 0.0031], ["Ca", "2b", "1/3", "2/3", 0.5708], ["Al", "6c", 0.0207, 0.3392, 0.705], ["Al", "6c", 0.0278, 0.3419, 0.3118], ["O", "6c", 0.0984, 0.553, 0.787], ["O", "6c", 0.111, 0.2244, 0.8033], ["O", "6c", 0.1216, 0.3837, 0.5092], ["O", "6c", 0.2081, 0.7909, 0.1768]], "relaxed_in": "r²SCAN", "starting_structure": "a calculated one from the Materials Project"}, "values": {"powder_d_pm_per_V": 0.16, "largest_d_with_pump_and_harmonic_polarised_alike_pm_per_V": 0.37, "light_polarised_for_that_d": "along c", "d_pm_per_V": {"d33": 0.37, "d31": 0.0}, "refractive_indices_for_light_polarised": {"across c": 1.671, "along c": 1.656}, "miller_ratio_pm_per_V": 0.028}, "measured": ["Measured on CaAl2O4 (P21/c): refractive index 1.643 (at 589 nm).", "Measured on CaAl2O4 (P21/c): refractive index 1.643 (at 589 nm, single value)."], "ground_state": {"method": "r²SCAN", "program": "dft", "energy_above_hull_meV_per_atom": 20, "magnetic_order": "none"}, "notes_on_the_results": {"notes": ["The remaining notes are on the crystal's structure and ground state.", "The crystal lies 20 meV per atom above another structure of this formula, one from the Materials Project in space group P2_1/m."]}, "run_times": {"this_property": ["r²SCAN DFPT Raman tensors and χ⁽²⁾ with their ground state (42 atoms, 2×2×2 k-mesh, 3×3×3 k-mesh for the density and further k-points of its own for the field's response): 2.5 min on 16 vCPUs (AMD EPYC)."]}}